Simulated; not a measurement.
{"formula": "BaMgSi", "space_group": "Pnma", "property": "surface energy and band edges", "of": {"face": "(1 0 1)", "termination": "Ba, with BaSi at 0.14 Å beneath it as cut"}, "method": {"name": "r²SCAN on a slab, with HSE06 for the band edges that are marked so", "program": "dft", "known_error": "In our tests on ten faces, ionisation energies were on average 0.4 eV off in HSE06 and 0.8 in r²SCAN, and up to 1.1 and 1.7 too low (MgO), and seven faces' affinities 0.3 and 0.4 eV off on average, and up to 0.9 and 1.2; the surface energy is untested."}, "notes": ["The band edges are the crystal's own, and leave out the face's states in the gap.", "The slab is bare and stoichiometric. A learned potential (PET-OMat) chose its cut and starting positions, from which r²SCAN relaxed it, with its middle held. A reconstruction may have been missed."], "caution": "Some of these results are doubtful; see the notes after them.", "structure": {"cell": {"a": 8.227, "b": 4.787, "c": 8.505}, "sites": [["Ba", "4c", 0.0125, 0.25, 0.18], ["Mg", "4c", 0.1411, 0.25, 0.5672], ["Si", "4c", 0.2989, 0.25, 0.8928]], "relaxed_in": "r²SCAN", "starting_structure": "a calculated one from the Open Quantum Materials Database", "slab": {"atoms": 36, "thickness_A": 17.7, "surface_cell": {"a": 4.79, "b": 11.83, "gamma": 90.0}}}, "values": {"surface_energy_J_per_m2": 0.52, "ionisation_energy_eV": 2.18, "electron_affinity_eV": 1.89, "ionisation_energy_hse06_eV": 2.23, "electron_affinity_hse06_eV": 1.88, "gap_at_face_eV": 0.15, "filled_surface_states_above_valence_top_eV": 0.13, "tensile_surface_stress_averaged_over_directions_N_per_m": 0.7, "outer_atoms_move_out_from_slab_middle_A": {"Ba": 0.16}}, "ground_state": {"method": "r²SCAN", "program": "dft", "energy_above_hull_meV_per_atom": 53, "magnetic_order": "none"}, "notes_on_the_results": {"notes": ["Those differ slightly, which adds to the error of any difference between the runs, and can by itself fail a check.", "The cut breaks 10.6 Ba–Si (3.39 to 3.56 Å) and 3.5 Mg–Si (3.06 Å) bonds per nm², besides 10.6 Ba–Mg (3.71 to 3.84 Å) and 7.1 Ba–Ba (3.89 Å) contacts, for the two new faces together.", "The remaining notes are on the crystal's structure and ground state.", "The crystal lies 53 meV per atom above another structure of this formula, a measured one (COD 9008329) in space group P4/nmm.", "In r²SCAN, a gap as narrow as this crystal's is often half the real one, or less."]}, "run_times": {"this_property": ["The learned potential PET-OMat, first guess at the structure, which DFT may not use (12 atoms): 6 s on 4 vCPUs (AMD EPYC).", "The learned potential PET-OMat, screening and relaxations of candidate slabs, 3 runs (at most 128 atoms): from 27 s (1 face) to 4.0 min (14 faces) on 16 vCPUs, summing to 5.2 min.", "r²SCAN relaxation in a fixed cell, 8 runs (cell with vacuum): from 13 s (24 atoms, 10 k-points, 5 steps) to 44 s (36 atoms, 15 k-points, 6 steps) on 16 vCPUs, summing to 3.8 min.", "r²SCAN single point, 7 runs (cell with vacuum): from 9 s (24 atoms, 24 k-points) to 31 s (36 atoms, 24 k-points) on 16 vCPUs, summing to 2.4 min.", "r²SCAN single point, 7 runs: from 14 s (12 atoms, 108 k-points) to 44 s (24 atoms, 24 k-points, cell with vacuum) on 4 vCPUs (AMD EPYC), summing to 2.6 min.", "r²SCAN single point with band energies, 4 runs (36 atoms, cell with vacuum): from 32 s (18 k-points, bands at 18 k-points) to 67 s (24 k-points, bands at 22 k-points) on 16 vCPUs, summing to 3.5 min.", "r²SCAN single point with band energies (12 atoms, 54 k-points, bands at 1 k-point): 9 s on 4 vCPUs (AMD EPYC).", "HSE06 single point with band energies (12 atoms, 54 k-points, bands at 5 k-points): 18 s on 16 vCPUs (AMD EPYC).", "HSE06 single point with band energies, 2 runs (12 atoms, 54 k-points, bands at 4 k-points): 22 to 28 s each on 16 vCPUs (AMD EPYC).", "HSE06 single point, 4 runs (24 atoms, 8 k-points, cell with vacuum): 36 to 48 s each on 16 vCPUs (AMD EPYC), summing to 2.9 min.", "r²SCAN single point (24 atoms, 8 k-points, cell with vacuum): 35 s on 4 vCPUs (AMD EPYC).", "Together these used 5.3 vCPU-hours.", "These runs were for 4 cuts of its faces together."]}}